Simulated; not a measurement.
{"material": "amorphous Ta₅₈Ge₃₀Zr₁₂ oxide", "family": "optical oxide films and glasses", "design": {"base": "Ta", "second": "Ge", "second_percent": 30, "third": "Zr", "third_percent": 12, "fourth": null, "fourth_percent": 0}, "nominal_atomic_percent": {"Ge": 9.12, "O": 69.6, "Ta": 17.63, "Zr": 3.65}, "method": "One cell of this glass, which learned potentials quenched from the melt and DFT then relaxed. One cell's values scatter about the glass's. Springs kept the hot anions from pairing. So fast a quench leaves more disorder than a real glass has, and the composition may really crystallise or unmix. VASP then calculated the cells in r²SCAN+rVV10 at one k-point, without spin. A cell counts as relaxed if no force is over 0.15 eV/Å. A learned potential proposes how the ions follow a strain or a field, and directions in which it slides are pinned. That can leave one cell's modulus a fifth too high. The moduli are Voigt's averages, an upper bound. Neighbours are counted within 1.32 times the cation's usual distance to its three nearest anions, and their means are over the cations. The mean bond length averages each kind of bond's median. The formation energy is from the elements' crystals and molecules, whose runs had their own cutoff and k-meshes, with no correction. The electrons' responses are plain r²SCAN's. The spectrum is of independent electrons on a finer mesh, with the empty bands raised by HSE06's shift. Tauc's line is fitted where α is 30,000 to 200,000 per cm, and no gap is given where it ends well below the cells' lowest transitions. The index is at 633 nm, from ε∞ in a finite field, with that spectrum's dispersion.", "check_against_measurements": {"summary": "Against measurements on dense films and bulk glasses of oxides and oxynitrides, this method's mean error, and its root-mean-square error in a change, were: density 1% low and 5% (45 cases); Young's modulus 18% low and 21% (29 cases); index 1% high and 3% (34 cases); dielectric constant κ 3% low and 37% (76 cases); Tauc gap 13% low and 23% (31 cases, and 1 with no value). Over amorphous materials of all sorts, they were 1% high and 2% for 50 bond lengths, and 1% high and 13% for 53 coordination numbers. No formation energy or thermal conductivity was compared.", "properties": {"density": {"bar": "met", "least_change_taken_as_resolved": "12%"}, "Young's modulus": {"bar": "missed, with an error in a change of 21% (23% among films), against a bar of 11% and 64% for predicting no change", "least_change_taken_as_resolved": "26%"}, "refractive index": {"bar": "missed, with an error in a change of 4.1% among films, against a bar of 3.5% and 19% for predicting no change", "least_change_taken_as_resolved": "7%"}, "dielectric constant κ": {"bar": "missed, with an error in a change of 37% (45% among films), against a bar of 15% and 90% for predicting no change", "least_change_taken_as_resolved": "57%"}, "Tauc gap": {"bar": "missed, with an error in a change of 23%, against a bar of 9% and 39% for predicting no change", "least_change_taken_as_resolved": "26%"}, "mean bond length": {"bar": "missed, with an error in a change of 2.7% among films, against a bar of 2% and 22% for predicting no change", "least_change_taken_as_resolved": "4%"}, "mean coordination number": {"bar": "missed, with an error in a change of 13% (15% among films), against a bar of 10% and 69% for predicting no change", "least_change_taken_as_resolved": "17%"}}}, "atoms_in_the_cell": {"Ge": 9, "O": 71, "Ta": 18, "Zr": 4}, "density_g_per_cm3": 6.411, "youngs_modulus_gpa": 84.018, "mean_coordination": 5.387, "mean_bond_length_angstrom": 1.942, "formation_energy_ev_per_atom": -2.718, "static_dielectric_constant": 14.228, "refractive_index": 2.001, "tauc_gap_ev": 4.778, "bulk_modulus_gpa": 55.603, "shear_modulus_gpa": 33.657, "electronic_dielectric_constant": 3.862, "hse06_gap_between_levels_at_gamma_ev": 4.862, "failures": [], "structure_from_the_learned_potential": {"cubic_cell_side_angstrom": 11.331, "positions_angstrom": {"Ge": [[3.209, 0.548, 1.564], [9.149, 10.862, 8.329], [8.494, 7.113, 7.138], [2.051, 6.543, 2.134], [9.485, 3.473, 1.915], [0.394, 4.883, 0.017], [4.917, 5.657, 1.83], [3.033, 0.878, 9.694], [0.285, 6.757, 6.851]], "O": [[8.437, 2.656, 5.73], [11.227, 3.747, 5.122], [4.945, 6.521, 6.954], [6.091, 1.955, 7.283], [0.122, 5.089, 7.484], [4.921, 7.797, 9.945], [1.224, 9.036, 4.528], [3.879, 8.156, 4.881], [4.401, 10.763, 9.923], [2.286, 3.258, 6.429], [1.987, 5.976, 6.091], [4.036, 4.054, 7.989], [4.39, 1.469, 2.426], [6.439, 9.452, 0.095], [10.076, 7.304, 7.944], [7.996, 0.055, 4.466], [8.722, 10.747, 1.804], [1.287, 8.001, 7.669], [0.231, 8.862, 9.727], [7.109, 1.092, 9.852], [9.683, 0.725, 9.48], [1.873, 5.818, 0.503], [8.987, 4.441, 3.414], [8.528, 6.593, 10.192], [10.928, 7.199, 5.299], [9.744, 7.064, 2.828], [8.178, 8.689, 6.452], [1.906, 10.882, 9.224], [6.201, 9.747, 8.375], [2.459, 5.974, 9.047], [9.398, 9.405, 4.174], [9.32, 2.66, 0.225], [3.877, 8.838, 7.424], [4.385, 0.124, 7.12], [5.549, 5.735, 0.189], [0.898, 7.82, 2.174], [4.16, 4.117, 1.998], [0.847, 3.811, 10.095], [9.662, 1.886, 2.724], [1.629, 5.506, 3.443], [8.235, 4.733, 1.218], [6.853, 9.264, 2.918], [4.007, 4.857, 4.62], [11.008, 4.323, 1.485], [2.331, 2.046, 8.501], [6.356, 2.714, 3.724], [2.798, 8.558, 11.138], [6.195, 5.597, 2.989], [11.137, 6.431, 10.577], [2.774, 1.285, 0.031], [9.408, 3.211, 8.397], [11.13, 0.5, 4.666], [2.449, 2.793, 3.792], [7.574, 7.318, 4.406], [4.587, 2.255, 5.392], [7.803, 0.18, 7.421], [5.868, 10.014, 5.43], [8.828, 9.38, 9.204], [4.594, 1.643, 9.129], [1.734, 0.358, 2.416], [1.906, 10.554, 6.412], [10.638, 10.493, 7.444], [7.102, 7.041, 8.181], [3.768, 6.962, 2.109], [7.375, 3.911, 10.073], [9.49, 8.658, 0.409], [4.06, 10.348, 1.362], [11.151, 10.165, 2.814], [8.683, 5.592, 6.331], [7.571, 7.161, 1.392], [3.265, 10.939, 4.389]], "Ta": [[4.023, 2.394, 7.269], [4.484, 2.981, 3.526], [8.083, 6.086, 3.016], [6.032, 0.348, 8.476], [1.671, 4.115, 4.801], [10.981, 8.275, 3.631], [7.52, 9.237, 4.735], [5.453, 8.02, 8.218], [7.794, 9.126, 1.3], [7.362, 5.447, 11.068], [3.761, 6.452, 5.58], [4.491, 9.395, 11.14], [3.999, 10.022, 5.858], [1.019, 9.929, 7.9], [1.313, 10.864, 4.092], [9.635, 0.103, 3.35], [8.647, 2.309, 9.872], [9.844, 8.025, 10.046]], "Zr": [[1.886, 4.212, 8.37], [1.653, 7.357, 10.102], [6.882, 1.652, 5.344], [9.701, 3.928, 6.511]]}}, "structure_relaxed_by_dft": {"cubic_cell_side_angstrom": 11.192, "positions_angstrom": {"Ge": [[3.079, 0.602, 1.6], [9.03, 10.664, 8.241], [7.966, 6.723, 7.414], [2.193, 6.6, 2.189], [9.414, 3.642, 1.739], [0.6, 4.898, 0.021], [4.852, 5.623, 1.563], [2.945, 0.897, 9.608], [11.144, 6.664, 6.713]], "O": [[8.331, 2.409, 5.566], [11.003, 3.724, 4.879], [4.94, 6.458, 6.883], [6.002, 1.908, 7.203], [0.02, 5.016, 7.326], [4.37, 7.79, 9.84], [1.187, 8.868, 4.415], [3.969, 8.094, 4.845], [4.371, 10.761, 10.006], [2.162, 3.045, 6.263], [2.186, 5.585, 6.161], [4.001, 4.009, 7.722], [4.298, 1.577, 2.312], [6.397, 9.289, 0.25], [9.697, 7.245, 7.68], [8.004, 11.153, 4.399], [8.627, 10.723, 1.784], [1.085, 7.958, 6.999], [0.478, 8.625, 9.357], [7.052, 1.103, 9.795], [9.576, 0.584, 9.462], [2.114, 5.78, 0.576], [9.001, 4.691, 3.244], [8.918, 6.277, 10.03], [10.771, 6.703, 4.993], [9.199, 7.675, 2.561], [7.07, 8.085, 6.7], [1.974, 10.702, 9.003], [6.023, 9.6, 8.535], [2.487, 6.014, 8.838], [9.294, 8.941, 4.938], [9.467, 2.744, 0.107], [3.719, 8.766, 7.336], [4.288, 0.086, 7.106], [5.424, 5.578, 11.112], [0.687, 7.461, 2.224], [4.035, 4.16, 1.933], [0.991, 3.837, 9.941], [9.449, 2.104, 2.639], [2.176, 5.758, 3.714], [8.075, 4.693, 1.037], [6.951, 9.032, 2.999], [4.416, 4.736, 4.637], [11.011, 4.44, 1.498], [2.259, 2.042, 8.372], [6.356, 2.581, 3.663], [2.656, 8.732, 0.205], [6.106, 5.536, 2.767], [0.133, 6.488, 10.506], [2.539, 1.268, 0.066], [9.464, 2.962, 8.171], [10.974, 0.696, 4.615], [2.44, 2.921, 3.64], [7.469, 7.014, 4.427], [4.483, 2.053, 5.239], [7.645, 0.05, 7.343], [5.863, 10.135, 5.335], [8.741, 9.128, 9.005], [4.501, 1.702, 9.05], [1.574, 0.293, 2.401], [1.86, 10.578, 6.162], [10.533, 10.4, 7.323], [6.797, 6.636, 8.808], [3.901, 7.09, 1.948], [7.4, 3.847, 9.774], [9.525, 8.675, 0.262], [4.1, 10.353, 1.548], [10.749, 10.032, 3.029], [8.226, 5.247, 6.58], [7.401, 7.019, 1.005], [3.238, 10.809, 4.214]], "Ta": [[3.924, 2.29, 7.125], [4.527, 3.038, 3.466], [7.896, 6.13, 2.754], [5.908, 0.362, 8.5], [1.605, 4.087, 4.767], [10.754, 8.121, 3.678], [7.44, 8.895, 4.852], [5.232, 7.944, 8.169], [7.907, 9.006, 1.344], [7.274, 5.49, 10.607], [3.803, 6.282, 5.447], [4.466, 9.358, 0.024], [3.989, 9.925, 5.684], [1.048, 9.777, 7.669], [1.237, 10.753, 4.138], [9.478, 0.374, 3.315], [8.653, 2.27, 9.719], [9.922, 7.872, 9.86]], "Zr": [[1.914, 4.26, 8.146], [2.009, 7.368, 10.125], [6.693, 1.41, 5.287], [9.501, 3.744, 6.322]]}}, "run_times": ["melt and quench on the learned potential PET-MAD-S 1.6 (with VASP's single points, to correct its pressure), 6 runs (99 to 102 atoms): 4,081 to 6,289 s each on 4 vCPUs (AMD EPYC, Intel Xeon).", "r²SCAN+rVV10 relaxation in VASP, 6 runs (99 to 102 atoms): 993 to 4,193 s each on 16 vCPUs (AMD EPYC, Intel Xeon).", "r²SCAN response to a field in VASP, 4 runs (99 to 102 atoms): 1,382 to 4,210 s each on 16 vCPUs (AMD EPYC, Intel Xeon).", "r²SCAN+rVV10 force constants in VASP, 4 runs (99 to 102 atoms): 1,152 to 1,850 s each on 16 vCPUs (AMD EPYC, Intel Xeon).", "r²SCAN+rVV10 elastic constants in VASP, 6 runs (99 to 102 atoms): 1,575 to 2,737 s each on 16 vCPUs (AMD EPYC, Intel Xeon).", "HSE06 levels in VASP, 4 runs (99 to 102 atoms): 252 to 386 s each on 16 vCPUs (AMD EPYC).", "r²SCAN optical spectrum in VASP, 4 runs (99 to 102 atoms): 554 to 707 s each on 16 vCPUs (AMD EPYC, Intel Xeon)."]}